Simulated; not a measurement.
{"formula": "GeB4O7", "space_group": "Pmn2_1", "property": "phonon spectrum", "method": {"name": "harmonic phonons by finite displacements in r²SCAN", "program": "The DFT code for the forces and phonopy 4.13 for the interpolation, with our own scripts for the force constants and sums", "known_error": "In our tests of r²SCAN on insulators without moments, the highest optical frequency at Γ, without any longitudinal shift, was typically 1.3% from the measured one (91 crystals) and the entropy at 298 K 1.2% (62), with nine in ten within about 6 and 4%, but one soft polar mode was 30% too low."}, "notes": ["The force constants are from frozen waves at 8 distinct wavevectors, on a superlattice that is at least 8 Å across.", "The LO–TO splitting is from Born charges and ε∞ found by perturbation theory with r²SCAN.", "The optical frequencies at Γ are without the shift of the longitudinal modes.", "On a superlattice under 10 Å across the displacements may be off by 5% or more, since it has few of the long waves on which they rest.", "The sums over the modes are given whether or not the crystal survives to each temperature, and leave out anharmonicity and thermal expansion.", "An instability between the calculated wavevectors could be missed, as could a weak one to a uniform strain.", "The Debye temperature is that of a Debye spectrum with the same mean frequency, and can lie far from the usual one, which rests on the sound waves.", "The dispersion's lines are in the reciprocal axes of the conventional cell, and run from Γ up to the wave that doubles the primitive cell. A point with * is interpolated, which is least sure for the lowest branches, and can make a real mode imaginary. At ζ = 0 the longitudinal modes have their shift for that direction. On a superlattice under 10 Å across, a low mode with * can be off by half or more, as one was in our test of HfVGe.", "Wavevectors q are in the reciprocal axes of the conventional cell.", "The remaining notes are on the crystal's structure and ground state.", "The gap in r²SCAN is typically 20 to 30% too narrow, by our tests."], "structure": {"cell": {"a": 10.705, "b": 4.404, "c": 4.212}, "sites": [["Ge", "2a", 0, 0.1745, 0], ["B", "4b", 0.1227, 0.6724, 0.3801], ["B", "4b", 0.2496, 0.8264, 0.8468], ["O", "2a", 0, 0.7861, 0.2727], ["O", "4b", 0.135, 0.3509, 0.2941], ["O", "4b", 0.1413, 0.7128, 0.7086], ["O", "4b", 0.2215, 0.8655, 0.2027]], "relaxed_in": "r²SCAN", "starting_structure": "a calculated one from the Alexandria database"}, "values": {"has_imaginary_modes": false, "highest_frequency_cm-1": 1361, "optical_frequencies_at_gamma_cm-1": [111, 139, 144, 149, 165, 179, 202, 212, 247, 258, 270, 286, 286, 301, 324, 327, 367, 403, 430, 438, 461, 486, 490, 493, 505, 533, 557, 560, 611, 622, 627, 636, 639, 650, 655, 672, 721, 726, 735, 744, 756, 789, 795, 797, 810, 819, 822, 862, 865, 869, 885, 924, 933, 945, 949, 952, 980, 986, 998, 1018, 1018, 1100, 1110, 1126, 1136, 1194, 1205, 1224, 1354], "highest_longitudinal_frequency_at_gamma_cm-1": 1361, "frequencies_at_zone_boundary_cm-1": {"q = (1/2, 0, 0)": [82, 82, 85, 85, 126, 126, 150, 150, 206, 206, 223, 223, 251, 251, 298, 298, 313, 313, 356, 356, 415, 415, 442, 442, 488, 488, 533, 533, 534, 534, 568, 568, 615, 615, 644, 644, 655, 655, 711, 711, 736, 736, 742, 742, 796, 796, 812, 812, 825, 825, 860, 860, 900, 900, 920, 920, 964, 964, 973, 973, 1007, 1007, 1032, 1032, 1105, 1105, 1132, 1132, 1200, 1200, 1352, 1352], "q = (1/2, 0, 1/2)": [105, 105, 134, 134, 159, 159, 200, 200, 242, 242, 246, 246, 283, 283, 294, 294, 325, 325, 414, 414, 431, 431, 454, 454, 486, 486, 494, 494, 524, 524, 544, 544, 610, 610, 615, 615, 663, 663, 696, 696, 713, 713, 717, 717, 757, 757, 777, 777, 809, 809, 838, 838, 894, 894, 940, 940, 949, 949, 978, 978, 1014, 1014, 1027, 1027, 1167, 1167, 1222, 1222, 1244, 1244, 1282, 1282], "q = (0, 0, 1/2)": [105, 105, 141, 141, 162, 162, 193, 193, 230, 230, 251, 251, 281, 281, 310, 310, 316, 316, 409, 409, 436, 436, 458, 458, 488, 488, 489, 489, 532, 532, 534, 534, 607, 607, 618, 618, 678, 678, 678, 678, 712, 712, 722, 722, 754, 754, 772, 772, 814, 814, 841, 841, 900, 900, 927, 927, 952, 952, 988, 988, 1007, 1007, 1028, 1028, 1165, 1165, 1223, 1223, 1245, 1245, 1281, 1281], "q = (0, 1/2, 0)": [126, 133, 135, 139, 152, 160, 192, 200, 225, 226, 230, 252, 260, 274, 300, 322, 358, 360, 375, 391, 403, 409, 421, 441, 442, 451, 475, 516, 555, 555, 567, 576, 587, 612, 621, 639, 657, 669, 674, 689, 722, 729, 730, 749, 760, 771, 787, 802, 802, 823, 845, 872, 877, 897, 908, 933, 942, 972, 983, 1019, 1040, 1058, 1092, 1092, 1113, 1118, 1119, 1139, 1213, 1234, 1238, 1276], "q = (1/2, 1/2, 0)": [130, 130, 140, 140, 149, 149, 195, 195, 216, 216, 247, 247, 273, 273, 311, 311, 369, 369, 388, 388, 403, 403, 420, 420, 438, 438, 502, 502, 555, 555, 575, 575, 596, 596, 632, 632, 664, 664, 684, 684, 724, 724, 741, 741, 769, 769, 779, 779, 817, 817, 860, 860, 886, 886, 925, 925, 950, 950, 1013, 1013, 1047, 1047, 1079, 1079, 1112, 1112, 1139, 1139, 1224, 1224, 1259, 1259], "q = (1/2, 1/2, 1/2)": [130, 130, 141, 141, 161, 161, 200, 200, 247, 247, 299, 299, 327, 327, 347, 347, 361, 361, 395, 395, 413, 413, 444, 444, 484, 484, 516, 516, 549, 549, 562, 562, 565, 565, 591, 591, 625, 625, 655, 655, 684, 684, 731, 731, 749, 749, 806, 806, 823, 823, 831, 831, 864, 864, 888, 888, 953, 953, 1027, 1027, 1040, 1040, 1081, 1081, 1175, 1175, 1192, 1192, 1252, 1252, 1263, 1263], "q = (0, 1/2, 1/2)": [132, 132, 141, 141, 157, 157, 214, 214, 231, 231, 308, 308, 329, 329, 329, 329, 378, 378, 389, 389, 417, 417, 446, 446, 474, 474, 524, 524, 542, 542, 564, 564, 567, 567, 588, 588, 637, 637, 639, 639, 702, 702, 714, 714, 762, 762, 793, 793, 828, 828, 830, 830, 866, 866, 887, 887, 949, 949, 1027, 1027, 1052, 1052, 1071, 1071, 1176, 1176, 1191, 1191, 1252, 1252, 1263, 1263]}, "dispersion_cm-1": {"(ζ, 0, 0)": {"ζ = 0": [0, 0, 0, 111, 139, 144, 149, 168, 202, 212, 223, 247, 258, 270, 286, 287, 301, 324, 327, 367, 403, 434, 438, 461, 487, 490, 493, 505, 533, 557, 560, 611, 623, 631, 636, 639, 650, 655, 680, 721, 726, 735, 744, 756, 795, 797, 810, 819, 821, 822, 862, 869, 872, 909, 924, 945, 949, 952, 980, 986, 987, 1018, 1018, 1044, 1100, 1110, 1127, 1136, 1194, 1205, 1349, 1354], "ζ = 1/4*": [43, 45, 68, 106, 119, 144, 152, 160, 203, 210, 221, 246, 248, 256, 292, 294, 306, 317, 342, 364, 407, 427, 438, 452, 487, 491, 505, 515, 541, 553, 554, 600, 612, 620, 641, 644, 651, 659, 691, 722, 725, 736, 743, 751, 795, 797, 810, 816, 823, 824, 861, 862, 884, 912, 916, 933, 954, 963, 975, 978, 997, 1014, 1023, 1040, 1102, 1108, 1128, 1135, 1196, 1204, 1350, 1354], "ζ = 1/2": [82, 82, 85, 85, 126, 126, 150, 150, 206, 206, 223, 223, 251, 251, 298, 298, 313, 313, 356, 356, 415, 415, 442, 442, 488, 488, 533, 533, 534, 534, 568, 568, 615, 615, 644, 644, 655, 655, 711, 711, 736, 736, 742, 742, 796, 796, 812, 812, 825, 825, 860, 860, 900, 900, 920, 920, 964, 964, 973, 973, 1007, 1007, 1032, 1032, 1105, 1105, 1132, 1132, 1200, 1200, 1352, 1352]}, "(0, ζ, 0)": {"ζ = 0": [0, 0, 0, 111, 139, 149, 165, 179, 195, 202, 212, 247, 260, 270, 286, 286, 301, 324, 331, 367, 403, 430, 438, 461, 486, 490, 494, 505, 533, 559, 560, 611, 622, 627, 636, 642, 650, 655, 672, 721, 735, 744, 745, 756, 789, 795, 810, 817, 819, 850, 865, 869, 883, 885, 924, 933, 945, 950, 980, 986, 998, 1002, 1018, 1100, 1110, 1121, 1126, 1173, 1194, 1205, 1224, 1361], "ζ = 1/4*": [89, 100, 124, 133, 147, 148, 181, 192, 208, 227, 240, 248, 261, 268, 274, 277, 294, 334, 361, 403, 415, 424, 429, 457, 464, 464, 495, 504, 535, 548, 567, 574, 601, 605, 638, 644, 656, 685, 701, 702, 729, 743, 757, 760, 761, 777, 781, 806, 807, 821, 848, 860, 878, 903, 921, 934, 936, 958, 980, 1010, 1023, 1042, 1048, 1100, 1110, 1122, 1129, 1152, 1200, 1217, 1234, 1318], "ζ = 1/2": [126, 133, 135, 139, 152, 160, 192, 200, 225, 226, 230, 252, 260, 274, 300, 322, 358, 360, 375, 391, 403, 409, 421, 441, 442, 451, 475, 516, 555, 555, 567, 576, 587, 612, 621, 639, 657, 669, 674, 689, 722, 729, 730, 749, 760, 771, 787, 802, 802, 823, 845, 872, 877, 897, 908, 933, 942, 972, 983, 1019, 1040, 1058, 1092, 1092, 1113, 1118, 1119, 1139, 1213, 1234, 1238, 1276]}, "(0, 0, ζ)": {"ζ = 0": [0, 0, 0, 112, 139, 144, 149, 165, 179, 212, 228, 250, 258, 270, 286, 286, 301, 324, 327, 369, 403, 430, 438, 461, 486, 490, 493, 505, 533, 557, 560, 611, 622, 627, 636, 639, 650, 666, 672, 722, 726, 735, 756, 789, 795, 797, 797, 810, 822, 861, 862, 865, 883, 885, 924, 933, 945, 949, 952, 982, 998, 1014, 1018, 1018, 1100, 1126, 1136, 1148, 1194, 1224, 1318, 1354], "ζ = 1/4*": [87, 96, 110, 143, 145, 158, 174, 178, 202, 230, 239, 247, 283, 285, 286, 289, 292, 340, 376, 379, 382, 432, 439, 456, 470, 479, 489, 496, 550, 553, 568, 586, 613, 622, 633, 635, 636, 669, 685, 710, 713, 724, 743, 755, 758, 772, 789, 809, 812, 837, 847, 855, 891, 900, 909, 928, 937, 947, 979, 986, 1009, 1011, 1018, 1029, 1130, 1151, 1176, 1193, 1227, 1232, 1308, 1310], "ζ = 1/2": [105, 105, 141, 141, 162, 162, 193, 193, 230, 230, 251, 251, 281, 281, 310, 310, 316, 316, 409, 409, 436, 436, 458, 458, 488, 488, 489, 489, 532, 532, 534, 534, 607, 607, 618, 618, 678, 678, 678, 678, 712, 712, 722, 722, 754, 754, 772, 772, 814, 814, 841, 841, 900, 900, 927, 927, 952, 952, 988, 988, 1007, 1007, 1028, 1028, 1165, 1165, 1223, 1223, 1245, 1245, 1281, 1281]}}, "density_of_states": {"bin_width_cm-1": 100, "percent_of_modes": [1, 10, 10, 8, 9, 9, 9, 10, 10, 6, 7, 5, 5, 1]}, "mean_frequency_cm-1": 645, "mean_frequency_by_element_cm-1": {"Ge": 161, "B": 840, "O": 603}, "debye_temperature_of_the_mean_frequency_K": 1238, "widest_gap_cm-1": 0, "zero_point_energy_meV_per_atom": 120.0, "vibrational_free_energy_meV_per_atom": {"50 K": 120, "100 K": 119, "200 K": 116, "298 K": 108, "600 K": 59, "1000 K": -53}, "vibrational_entropy_J_per_K_mol_atoms": {"50 K": 0.3, "100 K": 1.6, "200 K": 5.5, "298 K": 9.7, "600 K": 21.3, "1000 K": 32.3}, "isochoric_heat_capacity_J_per_K_mol_atoms": {"50 K": 0.9, "100 K": 3.3, "200 K": 8.3, "298 K": 12.7, "600 K": 20.0, "1000 K": 22.9}, "isochoric_specific_heat_at_298_K_J_per_g_K": 0.67, "mean_on_site_force_constant_N_per_m": {"Ge": 148, "B": 504, "O": 420}, "rms_displacement_along_one_axis_at_298_K_Å": {"Ge": 0.074, "B": 0.059, "O": 0.063}, "rms_displacement_along_one_axis_at_0_K_Å": {"Ge": 0.04, "B": 0.048, "O": 0.048}, "rms_displacement_by_axis_at_298_K_Å": {"Ge": {"a": 0.072, "b": 0.081, "c": 0.068}, "B": {"a": 0.059, "b": 0.059, "c": 0.058}, "O": {"a": 0.062, "b": 0.064, "c": 0.062}}}, "ground_state": {"method": "r²SCAN", "program": "dft", "energy_above_hull_meV_per_atom": 33, "magnetic_order": "none"}, "notes_on_the_results": {"notes": ["The zone's boundary is listed only where a wave doubles the cell. The softest mode there has 55% of its kinetic energy on Ge, 32% on O and 12% on B, and moves the atoms mostly along b. Ge moves furthest.", "The spectrum has no gap wider than 6 cm⁻¹."]}, "run_times": {"this_property": ["r²SCAN single point, 39 runs (24 atoms, 64 k-points): 17 to 26 s each on 4 vCPUs, summing to 14 min.", "r²SCAN single point, 131 runs (48 atoms, 32 k-points): 10 to 19 s each on 16 vCPUs (AMD EPYC), summing to 28 min.", "r²SCAN DFPT permittivity and Born charges with their ground state (24 atoms, 60 k-points, further k-points of its own for the field's response): 13 s on 16 vCPUs (AMD EPYC).", "phonopy, phonon spectrum and thermal properties from given force constants (24 atoms): 12 s on 4 vCPUs (Intel Xeon).", "phonopy, phonon density of states from given force constants (24 atoms): 4 s on 4 vCPUs (Intel Xeon).", "phonopy, phonon dispersion from given force constants (24 atoms): 2 s on 4 vCPUs (Intel Xeon).", "Together these used 8.4 vCPU-hours."]}}